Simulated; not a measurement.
{"formula": "SrRhCuAs2", "space_group": "I-4m2", "property": "plasma frequency and Fermi velocity", "method": {"name": "r²SCAN", "program": "The DFT code and BoltzTraP2 26.3.1", "known_error": "In our tests on 28 metals, its plasma frequencies missed the measured ones by 13% in the median and were mostly too high, most of all in the magnets Fe and FeSn, at 1.7 and 2.6 times the measured."}, "notes": ["BoltzTraP2 interpolated the bands from 525 irreducible k-points. The sums over the Fermi surface are at 300 K, without spin–orbit coupling. The plasma frequency is Drude's, unscreened. All electrons are taken to have one mean free path λ, which isn't calculated. Correlations that make electrons heavier are left out."], "structure": {"cell": {"a": 4.181, "c": 11.149}, "sites": [["Sr", "2a", 0, 0, 0], ["Rh", "2c", 0, 0.5, 0.25], ["Cu", "2d", 0, 0.5, 0.75], ["As", "4e", 0, 0, 0.3645]], "relaxed_in": "r²SCAN", "starting_structure": "a calculated one from the Alexandria database"}, "values": {"plasma_frequency_eV": 4.1, "rms_fermi_velocity_1e5_m_per_s": 4.46, "resistivity_times_mean_free_path_1e-16_ohm_m2": 14.5, "lowest_plasma_frequency_eV": 3.16, "highest_plasma_frequency_eV": 4.49, "resistivity_times_mean_free_path_along_best_axis_1e-16_ohm_m2": 12.1, "resistivity_times_mean_free_path_along_worst_axis_1e-16_ohm_m2": 23.8}, "ground_state": {"method": "r²SCAN", "program": "dft", "energy_above_hull_meV_per_atom": 94, "magnetic_order": "none"}, "notes_on_the_results": {"notes": ["The plasma frequency is 4.49 eV in the ab plane and 3.16 along c, with a root mean square of 4.10. On their own k-mesh, these sums have 0.63 states per eV and atom at the Fermi level.", "The resistivity times λ is 12.1 × 10⁻¹⁶ Ω m² in the ab plane and 23.8 along c, with a harmonic mean of 14.5."]}, "run_times": {"this_property": ["r²SCAN single point with band energies, 4 runs (5 atoms, 512 k-points): from 9 s (bands at 89 k-points) to 30 s (bands at 320 k-points) on 4 vCPUs (AMD EPYC), summing to 79 s.", "r²SCAN single point with band energies (5 atoms, 512 k-points, bands at 525 k-points): 14 s on 16 vCPUs (AMD EPYC).", "BoltzTraP2, band interpolation and Boltzmann transport, 3 runs (5 atoms, 4 bands): from 6 s (89 irreducible k-points) to 7 s (525 irreducible k-points) on 4 vCPUs (Intel Xeon), summing to 19 s.", "Together these used 10 vCPU-minutes."]}}